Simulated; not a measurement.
{"formula": "In2NpBr4F2", "space_group": "C2/m", "property": "band gap", "method": {"name": "HSE06, without phonons or spin–orbit coupling", "program": "dft", "known_error": "We have no test on such magnets, and in our tests on four magnetic dioxides of actinides HSE06 missed the measured gap by 0.3 eV on average."}, "notes": ["Spin–orbit coupling, which is left out, splits a partly filled f shell, and may change this gap markedly.", "Coordinates of k are in the reciprocal axes of the conventional cell.", "The remaining notes are on the crystal's structure and ground state.", "A partly filled 5f shell has several states in r²SCAN, and a calculation can end in one that is up to 0.1 eV per atom above the lowest, with another gap and another ranking of the magnetic orders.", "The ground state's moments on neptunium are the spins alone, without the orbital moments that spin–orbit coupling brings. The real moments on neptunium, and their order, may be quite different, or they may vanish.", "r²SCAN puts the filled 5f levels of neptunium too high and the empty ones too low, so the real gap may be much wider than r²SCAN's, as it was by 1.5 to 2 eV in our tests of three dioxides.", "r²SCAN+rVV10 can choose the wrong magnetic order, or give one to a crystal that really has none."], "caution": "The crystal's structure or ground state is in some doubt; see the notes after the results.", "values": {"band_gap_eV": 2.36, "gap_type": "direct", "valence_top_at": "zone-boundary point k = (0.5, 0.5, −0.5)", "conduction_bottom_at": "zone-boundary point k = (0.5, 0.5, −0.5)", "least_direct_gap_eV": 2.36, "band_gap_with_spin_orbit_eV": null}, "structure": {"cell": {"a": 11.675, "b": 7.744, "c": 5.719, "beta": 100.49}, "sites": [["In", "4i", 0.3082, 0, 0.6642], ["Np", "2a", 0, 0, 0], ["Br", "8j", 0.1122, 0.2557, 0.7812], ["F", "4i", 0.1414, 0, 0.2871]], "relaxed_in": "r²SCAN+rVV10", "starting_structure": "a calculated one from the Alexandria database"}, "ground_state": {"method": "r²SCAN+rVV10", "program": "dft", "energy_above_hull_meV_per_atom": 176, "band_gap_eV": 1.37, "band_gap_with_spin_orbit_eV": 1.34, "magnetic_order": "ferromagnetic", "kind_of_order_is_decided_in_this_method": false}, "notes_on_the_results": {"notes": ["Both edges belong to the majority spin.", "HSE06 with spin–orbit coupling isn't set up here for magnets. The change that the coupling makes in r²SCAN+rVV10 would leave a gap of 2.33 eV, but what it does to this partly filled shell there needn't hold in HSE06.", "The remaining notes are on the crystal's structure and ground state.", "The crystal's relaxation moved far from the starting structure.", "The magnetic order is undecided, since the lowest states are too close to rank with confidence.", "The gap depends on the order: in r²SCAN+rVV10 and on the same k-points, another state, with opposed spins and no net moment, has a gap that is 0.07 eV wider."]}, "run_times": {"this_property": ["HSE06 single point with band energies, 2 runs (9 atoms, 36 k-points, bands at 6 k-points, spin-polarised): 3.4 to 8.6 min each on 16 vCPUs (Intel Xeon).", "PBEsol+U single point, 3 runs (9 atoms, 12 k-points, spin-polarised): 9 to 63 s each on 4 vCPUs (Intel Xeon), summing to 99 s.", "PBEsol+U search for the lowest filling of the orbitals (9 atoms, 12 k-points, spin-polarised, light settings): 1.7 min on 4 vCPUs (Intel Xeon).", "Together these used 3.4 vCPU-hours."]}}